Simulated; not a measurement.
{"series": "dissociative adsorption, as the crystal changes (reaction: AsH₃(g) → AsH₂* + H*; face: (001)-2×1; cover of the other sites: none; site: the two atoms of one dimer; strain: strained by +1.5% in its plane)", "what_changes": "the crystal", "about": "These values are gathered from the members' own records, and the series may have further members that aren't given here. A pair of members is compared in the methods that have both. The methods disagree on it if two put it in opposite orders, each by more than any stated margin, and it's otherwise too close to tell if one is within that margin. Signs are counted likewise. A percentage is null where the mean size is within the margin. Agreement between methods doesn't show that they're right.", "quantities": [{"quantity": "the barrier from the lowest earlier minimum on the surface to the saddle, in eV", "methods_and_checks": ["Plane-wave PAW DFT on slabs in the DFT code, with no zero-point terms. A learned potential proposed the structures, r²SCAN+rVV10 converged them, and any other method is a single point on those. This sort of step missed our check against measurements. Against 3 measured activation energies of hydrides' and HCl's sticking on Si(001) and Ge(001), with zero-point terms added and the lowest of our mechanisms for each, r²SCAN+rVV10 was off by 0.33 eV on average (98% of their mean size), and too low in each. On the same structures the error was 0.26 eV (77%) in HSE06-D3(BJ), 0.21 eV (62%) in rev-vdW-DF2, 0.19 eV (57%) in RPBE. An apparent activation energy of sticking is only a rough measure of the saddle's energy from the gas. RPBE has no dispersion term, so can put a state that dispersion binds, as it does a large adsorbed molecule, far too high. The methods' agreement is therefore also counted without it."], "members": [{"member": "Ge, at the two atoms of one dimer (bare Ge and bare Ge)", "r²SCAN+rVV10": 0.67, "HSE06-D3(BJ)": 0.76, "rev-vdW-DF2": 0.7, "RPBE": 0.69}, {"member": "Si, at the two atoms of one dimer (bare Si and bare Si)", "r²SCAN+rVV10": 0.55, "HSE06-D3(BJ)": 0.61, "rev-vdW-DF2": 0.52, "RPBE": 0.5}], "agreement": {"margin": 0.03, "all methods but RPBE": {"on_each_member's_sign": {"agree": 2, "disagree": 0}, "on_each_pair's_order": {"agree": 1, "disagree": 0}}, "all methods": {"on_each_member's_sign": {"agree": 2, "disagree": 0}, "on_each_pair's_order": {"agree": 1, "disagree": 0}}, "HSE06-D3(BJ) against r²SCAN+rVV10": {"on_each_member's_sign": {"agree": 2, "disagree": 0}, "on_each_pair's_order": {"agree": 1, "disagree": 0}, "mean_difference": 0.075, "mean_absolute_difference_as_percent_of_the_mean_size": 12.3, "mean_absolute_difference_in_changes_between_members_as_percent_of_their_mean_size": 25.0}, "rev-vdW-DF2 against r²SCAN+rVV10": {"on_each_member's_sign": {"agree": 2, "disagree": 0}, "on_each_pair's_order": {"agree": 1, "disagree": 0}, "mean_difference": 0.0, "mean_absolute_difference_as_percent_of_the_mean_size": 4.9, "mean_absolute_difference_in_changes_between_members_as_percent_of_their_mean_size": 50.0}, "RPBE against r²SCAN+rVV10": {"on_each_member's_sign": {"agree": 2, "disagree": 0}, "on_each_pair's_order": {"agree": 1, "disagree": 0}, "mean_difference": -0.015, "mean_absolute_difference_as_percent_of_the_mean_size": 5.7, "mean_absolute_difference_in_changes_between_members_as_percent_of_their_mean_size": 58.3}}}, {"quantity": "the largest rise on the whole way from the reactants to the products, any desorption included, in eV", "methods_and_checks": ["Plane-wave PAW DFT on slabs in the DFT code, with no zero-point terms. A learned potential proposed the structures, r²SCAN+rVV10 converged them, and any other method is a single point on those. This sort of step missed our check against measurements. Against 3 measured activation energies of hydrides' and HCl's sticking on Si(001) and Ge(001), with zero-point terms added and the lowest of our mechanisms for each, r²SCAN+rVV10 was off by 0.33 eV on average (98% of their mean size), and too low in each. On the same structures the error was 0.26 eV (77%) in HSE06-D3(BJ), 0.21 eV (62%) in rev-vdW-DF2, 0.19 eV (57%) in RPBE. An apparent activation energy of sticking is only a rough measure of the saddle's energy from the gas. RPBE has no dispersion term, so can put a state that dispersion binds, as it does a large adsorbed molecule, far too high. The methods' agreement is therefore also counted without it."], "members": [{"member": "Ge, at the two atoms of one dimer (bare Ge and bare Ge)", "r²SCAN+rVV10": 0.67, "HSE06-D3(BJ)": 0.76, "rev-vdW-DF2": 0.7, "RPBE": 0.69}, {"member": "Si, at the two atoms of one dimer (bare Si and bare Si)", "r²SCAN+rVV10": 0.55, "HSE06-D3(BJ)": 0.61, "rev-vdW-DF2": 0.52, "RPBE": 0.5}], "agreement": {"margin": 0.03, "all methods but RPBE": {"on_each_member's_sign": {"agree": 2, "disagree": 0}, "on_each_pair's_order": {"agree": 1, "disagree": 0}}, "all methods": {"on_each_member's_sign": {"agree": 2, "disagree": 0}, "on_each_pair's_order": {"agree": 1, "disagree": 0}}, "HSE06-D3(BJ) against r²SCAN+rVV10": {"on_each_member's_sign": {"agree": 2, "disagree": 0}, "on_each_pair's_order": {"agree": 1, "disagree": 0}, "mean_difference": 0.075, "mean_absolute_difference_as_percent_of_the_mean_size": 12.3, "mean_absolute_difference_in_changes_between_members_as_percent_of_their_mean_size": 25.0}, "rev-vdW-DF2 against r²SCAN+rVV10": {"on_each_member's_sign": {"agree": 2, "disagree": 0}, "on_each_pair's_order": {"agree": 1, "disagree": 0}, "mean_difference": 0.0, "mean_absolute_difference_as_percent_of_the_mean_size": 4.9, "mean_absolute_difference_in_changes_between_members_as_percent_of_their_mean_size": 50.0}, "RPBE against r²SCAN+rVV10": {"on_each_member's_sign": {"agree": 2, "disagree": 0}, "on_each_pair's_order": {"agree": 1, "disagree": 0}, "mean_difference": -0.015, "mean_absolute_difference_as_percent_of_the_mean_size": 5.7, "mean_absolute_difference_in_changes_between_members_as_percent_of_their_mean_size": 58.3}}}, {"quantity": "the saddle's energy from the gas, in eV", "methods_and_checks": ["Plane-wave PAW DFT on slabs in the DFT code, with no zero-point terms. A learned potential proposed the structures, r²SCAN+rVV10 converged them, and any other method is a single point on those. This sort of step missed our check against measurements. Against 3 measured activation energies of hydrides' and HCl's sticking on Si(001) and Ge(001), with zero-point terms added and the lowest of our mechanisms for each, r²SCAN+rVV10 was off by 0.33 eV on average (98% of their mean size), and too low in each. On the same structures the error was 0.26 eV (77%) in HSE06-D3(BJ), 0.21 eV (62%) in rev-vdW-DF2, 0.19 eV (57%) in RPBE. An apparent activation energy of sticking is only a rough measure of the saddle's energy from the gas. RPBE has no dispersion term, so can put a state that dispersion binds, as it does a large adsorbed molecule, far too high. The methods' agreement is therefore also counted without it."], "members": [{"member": "Ge, at the two atoms of one dimer (bare Ge and bare Ge)", "r²SCAN+rVV10": -0.14, "HSE06-D3(BJ)": -0.19, "rev-vdW-DF2": 0.08, "RPBE": 0.49}, {"member": "Si, at the two atoms of one dimer (bare Si and bare Si)", "r²SCAN+rVV10": -0.46, "HSE06-D3(BJ)": -0.57, "rev-vdW-DF2": -0.33, "RPBE": 0.05}], "agreement": {"margin": 0.03, "all methods but RPBE": {"on_each_member's_sign": {"agree": 1, "disagree": 1}, "on_each_pair's_order": {"agree": 1, "disagree": 0}}, "all methods": {"on_each_member's_sign": {"agree": 0, "disagree": 2}, "on_each_pair's_order": {"agree": 1, "disagree": 0}}, "HSE06-D3(BJ) against r²SCAN+rVV10": {"on_each_member's_sign": {"agree": 2, "disagree": 0}, "on_each_pair's_order": {"agree": 1, "disagree": 0}, "mean_difference": -0.08, "mean_absolute_difference_as_percent_of_the_mean_size": 26.7, "mean_absolute_difference_in_changes_between_members_as_percent_of_their_mean_size": 18.7}, "rev-vdW-DF2 against r²SCAN+rVV10": {"on_each_member's_sign": {"agree": 1, "disagree": 1}, "on_each_pair's_order": {"agree": 1, "disagree": 0}, "mean_difference": 0.175, "mean_absolute_difference_as_percent_of_the_mean_size": 58.3, "mean_absolute_difference_in_changes_between_members_as_percent_of_their_mean_size": 28.1}, "RPBE against r²SCAN+rVV10": {"on_each_member's_sign": {"agree": 0, "disagree": 2}, "on_each_pair's_order": {"agree": 1, "disagree": 0}, "mean_difference": 0.57, "mean_absolute_difference_as_percent_of_the_mean_size": 190.0, "mean_absolute_difference_in_changes_between_members_as_percent_of_their_mean_size": 37.5}}}, {"quantity": "the adsorption energy, in eV", "methods_and_checks": ["Plane-wave PAW DFT on slabs in the DFT code, with no zero-point terms. A learned potential proposed the structures, r²SCAN+rVV10 converged them, and any other method is a single point on those. This sort of step missed our check against measurements. Against 3 measured activation energies of hydrides' and HCl's sticking on Si(001) and Ge(001), with zero-point terms added and the lowest of our mechanisms for each, r²SCAN+rVV10 was off by 0.33 eV on average (98% of their mean size), and too low in each. On the same structures the error was 0.26 eV (77%) in HSE06-D3(BJ), 0.21 eV (62%) in rev-vdW-DF2, 0.19 eV (57%) in RPBE. An apparent activation energy of sticking is only a rough measure of the saddle's energy from the gas. RPBE has no dispersion term, so can put a state that dispersion binds, as it does a large adsorbed molecule, far too high. The methods' agreement is therefore also counted without it."], "members": [{"member": "Ge, at the two atoms of one dimer (bare Ge and bare Ge)", "r²SCAN+rVV10": -0.81, "HSE06-D3(BJ)": -0.95, "rev-vdW-DF2": -0.62, "RPBE": -0.21}, {"member": "Si, at the two atoms of one dimer (bare Si and bare Si)", "r²SCAN+rVV10": -1.01, "HSE06-D3(BJ)": -1.18, "rev-vdW-DF2": -0.86, "RPBE": -0.45}], "agreement": {"margin": 0.03, "all methods but RPBE": {"on_each_member's_sign": {"agree": 2, "disagree": 0}, "on_each_pair's_order": {"agree": 1, "disagree": 0}}, "all methods": {"on_each_member's_sign": {"agree": 2, "disagree": 0}, "on_each_pair's_order": {"agree": 1, "disagree": 0}}, "HSE06-D3(BJ) against r²SCAN+rVV10": {"on_each_member's_sign": {"agree": 2, "disagree": 0}, "on_each_pair's_order": {"agree": 1, "disagree": 0}, "mean_difference": -0.155, "mean_absolute_difference_as_percent_of_the_mean_size": 17.0, "mean_absolute_difference_in_changes_between_members_as_percent_of_their_mean_size": 15.0}, "rev-vdW-DF2 against r²SCAN+rVV10": {"on_each_member's_sign": {"agree": 2, "disagree": 0}, "on_each_pair's_order": {"agree": 1, "disagree": 0}, "mean_difference": 0.17, "mean_absolute_difference_as_percent_of_the_mean_size": 18.7, "mean_absolute_difference_in_changes_between_members_as_percent_of_their_mean_size": 20.0}, "RPBE against r²SCAN+rVV10": {"on_each_member's_sign": {"agree": 2, "disagree": 0}, "on_each_pair's_order": {"agree": 1, "disagree": 0}, "mean_difference": 0.58, "mean_absolute_difference_as_percent_of_the_mean_size": 63.7, "mean_absolute_difference_in_changes_between_members_as_percent_of_their_mean_size": 20.0}}}, {"quantity": "the reaction energy, in eV", "methods_and_checks": ["Plane-wave PAW DFT on slabs in the DFT code, with no zero-point terms. A learned potential proposed the structures, r²SCAN+rVV10 converged them, and any other method is a single point on those. This sort of step missed our check against measurements. Against 3 measured activation energies of hydrides' and HCl's sticking on Si(001) and Ge(001), with zero-point terms added and the lowest of our mechanisms for each, r²SCAN+rVV10 was off by 0.33 eV on average (98% of their mean size), and too low in each. On the same structures the error was 0.26 eV (77%) in HSE06-D3(BJ), 0.21 eV (62%) in rev-vdW-DF2, 0.19 eV (57%) in RPBE. An apparent activation energy of sticking is only a rough measure of the saddle's energy from the gas. RPBE has no dispersion term, so can put a state that dispersion binds, as it does a large adsorbed molecule, far too high. The methods' agreement is therefore also counted without it."], "members": [{"member": "Ge, at the two atoms of one dimer (bare Ge and bare Ge)", "r²SCAN+rVV10": -1.77, "HSE06-D3(BJ)": -1.84, "rev-vdW-DF2": -1.4, "RPBE": -1.03}, {"member": "Si, at the two atoms of one dimer (bare Si and bare Si)", "r²SCAN+rVV10": -2.56, "HSE06-D3(BJ)": -2.62, "rev-vdW-DF2": -2.32, "RPBE": -1.93}], "agreement": {"margin": 0.03, "all methods but RPBE": {"on_each_member's_sign": {"agree": 2, "disagree": 0}, "on_each_pair's_order": {"agree": 1, "disagree": 0}}, "all methods": {"on_each_member's_sign": {"agree": 2, "disagree": 0}, "on_each_pair's_order": {"agree": 1, "disagree": 0}}, "HSE06-D3(BJ) against r²SCAN+rVV10": {"on_each_member's_sign": {"agree": 2, "disagree": 0}, "on_each_pair's_order": {"agree": 1, "disagree": 0}, "mean_difference": -0.065, "mean_absolute_difference_as_percent_of_the_mean_size": 3.0, "mean_absolute_difference_in_changes_between_members_as_percent_of_their_mean_size": 1.3}, "rev-vdW-DF2 against r²SCAN+rVV10": {"on_each_member's_sign": {"agree": 2, "disagree": 0}, "on_each_pair's_order": {"agree": 1, "disagree": 0}, "mean_difference": 0.305, "mean_absolute_difference_as_percent_of_the_mean_size": 14.1, "mean_absolute_difference_in_changes_between_members_as_percent_of_their_mean_size": 16.5}, "RPBE against r²SCAN+rVV10": {"on_each_member's_sign": {"agree": 2, "disagree": 0}, "on_each_pair's_order": {"agree": 1, "disagree": 0}, "mean_difference": 0.685, "mean_absolute_difference_as_percent_of_the_mean_size": 31.6, "mean_absolute_difference_in_changes_between_members_as_percent_of_their_mean_size": 13.9}}}]}